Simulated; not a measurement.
{"formula": "In2MoO4(TeO3)2", "space_group": "P2_1/c", "property": "point defect", "of": {"defect": "Mg on In's site", "site": ["In", "4e", 0.1811, 0.7408, 0.1252]}, "method": {"name": "r²SCAN+rVV10 supercell at one k-point, searched from several starting structures in PBEsol, relaxed in VASP, given its energies by single points in our DFT code, corrected for its size, and set against HSE06's band edges", "program": "VASP 6.6.1 for the supercells' structures, with our DFT code for their energies, our DFT code for the band edges and the permittivity, and pydefect 0.10.1 for the correction", "known_error": "Twenty-four acceptors' levels were 0.26 eV from measured ones on average, and mostly too deep, and localised holes were up to 0.8 eV too deep; formation energies were 0.5 eV off for Schottky and Frenkel pairs, nearly all in halides, and a like calculation of neutral oxygen vacancies was 0.8 eV off. All those tests but the oxygen vacancies' had VASP's energies for the supercells, and not our DFT code's. The cells weren't relaxed again in our DFT code, which would usually change the energies only slightly."}, "notes": ["This Mg has no valence electron left to give once the defect's charge is −1, so at +1 the further holes are on the host's atoms, some of which may have formed a new bond. Only the nearest neighbours are listed, so longer bonds may be left out. In such a compound of Mo, HSE06's gap may be too wide as well as too narrow, and the levels' depths err with it. The edges' error also passes into the formation energies of charged states, and of those with a shallow or localised carrier.", "The remaining notes are on the crystal's structure and ground state.", "In a wide-gap oxide of Ti, V, Nb, Ta, Mo or W, the gap in r²SCAN+rVV10 is typically 0 to 15% below the measured edge of absorption, by our tests."], "caution": "Some of these results are doubtful; see the notes after them.", "values": {"host_band_gap_eV": 3.92, "stable_charges": null, "transition_levels": [{"charges": "0/-1", "above_valence_band_eV": null, "below_conduction_band_eV": null}], "formation_energy_with_fermi_level_at_valence_band_top_eV": {"0": null, "-1": 2.52}, "formation_energy_with_fermi_level_in_mid_gap_eV": null, "growth_for_these_energies": {"favours_the_defect": "most", "chemical_potentials_from_elements_at_0_K_eV": {"Mg": null, "In": null}, "in_equilibrium_with": null}, "unpaired_electrons": {"0": 1, "-1": 0}}, "structure": {"cell": {"a": 11.97, "b": 5.342, "c": 16.881, "beta": 131.83}, "sites": [["In", "4e", 0.0312, 0.2079, 0.1863], ["In", "4e", 0.1811, 0.7408, 0.1252], ["Mo", "4e", 0.3304, 0.7303, 0.3924], ["Te", "4e", 0.1879, 0.1945, 0.4657], ["Te", "4e", 0.3923, 0.2346, 0.7649], ["O", "4e", 0.0163, 0.1044, 0.9153], ["O", "4e", 0.0824, 0.0486, 0.3256], ["O", "4e", 0.1023, 0.5926, 0.9791], ["O", "4e", 0.189, 0.5306, 0.3732], ["O", "4e", 0.2067, 0.0759, 0.7186], ["O", "4e", 0.2549, 0.5686, 0.779], ["O", "4e", 0.2757, 0.0848, 0.134], ["O", "4e", 0.393, 0.5825, 0.9989], ["O", "4e", 0.3973, 0.5571, 0.2021], ["O", "4e", 0.48, 0.5783, 0.418]], "relaxed_in": "r²SCAN+rVV10", "starting_structure": "a measured one from the Crystallography Open Database"}, "ground_state": {"method": "r²SCAN+rVV10", "program": "our DFT code", "energy_above_hull_meV_per_atom": 0, "magnetic_order": "none"}, "notes_on_the_results": {"notes": ["Charges from +1 to −1 were calculated, in a supercell of 120 atoms whose images lie 10.7 Å apart. There, at one mean-value k-point, away from Γ, VASP relaxed eight defect structures with PBEsol, and then, with r²SCAN+rVV10, the best at each charge that the defect held. A relaxation stops, often at its first step in the second functional, once it is predicted to gain under 4 meV more in the first or 8 meV in the second, and that gain is counted. One that runs out of steps may have up to 50 meV left. The size correction (after Kumagai and Oba) uses a static permittivity of 11.9 to 19.5 by axis. Of two sites it is on the one that is lowest at a charge of −1, by 0.12 eV in PBEsol. Its other charges were started only there, and on another site its levels may differ.", "Aligned by the mean electrostatic potential, HSE06's valence-band top lies 0.54 eV below r²SCAN+rVV10's, and its conduction-band bottom 0.32 eV above r²SCAN+rVV10's, whose gap is 3.06 eV with the supercell's settings. These values leave out spin–orbit coupling, which hardly changes the ground state's gap. Unless it is said below, a deep level stays put while those edges move, so its depth changes by that edge's shift.", "The formation energies and levels are from single points in our DFT code with r²SCAN+rVV10, at the same k-point, on the structures that VASP relaxed: the perfect cell's and the defect's at charges of +1, 0 and −1, and also as the trapped hole distorts it. The elements' energies are our DFT code's too, as the chemical potentials are. The structures, the spins, the orbitals that decide which states count and the relaxation that follows a capture are VASP's. So are r²SCAN's own gap and band edges above.", "At a charge of −1, it has 6 O at 2.04 to 2.33 Å, where In had 6 O at 2.11 to 2.34 Å. At a charge of +1, it has 6 O at 2.01 to 2.54 Å, where In had 6 O at 2.11 to 2.34 Å, and one O atom has moved 0.9 Å towards the defect's site.", "The following capture's numbers are only for information, and aren't settled, since the energy of one of its two charges isn't. At a charge of 0 the defect can capture an electron from the conduction-band bottom, which frees 3.13 eV. The atoms then move, by 3.8 amu^½ Å in mass-weighted distance, and give 0.88 eV to phonons, so the emission peaks at 2.25 eV. Of that relaxation, 0.21 eV is the correction for the cell's size, mostly for the ions' polarisation beyond it. The motion and its forces are only those within the cell. By the forces that set off that motion, the phonons' mean energy is 63 meV, and so the Huang–Rhys factor is 14. That makes the band 0.55 eV wide at half its height in the cold, and 0.61 eV at 300 K. The two states' parabolas cross 1.4 eV up, which is the classical barrier to capture without light. Any error in HSE06's gap passes into these energies. This capture is at the level (0/−1), 0.79 eV above the valence-band top and 3.13 eV below the conduction-band bottom. That isn't among the levels above, since the state at a charge of 0 misses being stable by 0.44 eV where it comes nearest. In that state the hole traps itself. 27% of its orbital is on one Te, with 38% in all on four O nearby. The Te's 4 bonds to O, of 1.91 to 2.36 Å, shorten by between 0.02 and 0.16 Å.", "At a charge of +1, but for the move of the valence-band top to HSE06's, holes are bound hardly more deeply than in the perfect crystal, if at all, and may lie on the host. So that charge isn't counted. The charge 0 misses being stable by 0.44 eV. But its hole is taken to move with the valence-band top from r²SCAN to HSE06, which adds 0.54 eV, while those at +1 aren't, in much the same structure. So it may be stable, and its energy and levels aren't settled. Whether a charge more positive than 0 is stable isn't known, since that turns on an energy that this method can't give.", "These numbers aren't settled, and are only for information. The charges that came out stable are +1 and −1. A localised carrier's energy is from an orbital of the distorted cell without it, and moves with its band edge from r²SCAN to HSE06. Counted from the valence-band top, the runs put the level (+1/−1) at 1.23 eV.", "O₂ is taken as no richer than at 1000 K and 1 bar, and all else is at 0 K. With the Fermi level near enough to the conduction-band bottom its energy is below zero, so it would form until it had pushed the Fermi level back.", "A further or more stable competing phase may rule out the chemical potentials that this study found for its formation energies, so those potentials aren't given. That would shift all its formation energies alike, by up to some tenths of an eV, so some of them aren't given. The transition levels don't depend on the chemical potentials."]}, "run_times": {"this_property": ["Our DFT code, r²SCAN single point, 2 runs (60 atoms): 42 s (60 k-points) and 2.1 min (12 k-points) on 16 vCPUs (Intel Xeon).", "Our DFT code, r²SCAN single point with band energies, 4 runs (60 atoms): from 67 s (12 k-points, bands at 37 k-points) to 91 s (12 k-points, bands at 20 k-points) on 16 vCPUs (Intel Xeon), summing to 5.1 min.", "Our DFT code, HSE06 single point with band energies (60 atoms, 8 k-points, bands at 1 k-point): 3.9 min on 32 vCPUs (Intel Xeon).", "Our DFT code, r²SCAN DFPT Γ-point phonons, permittivity and Born charges with their ground state (60 atoms, 12 k-points, 144-point k-mesh for the field's response in a reduced basis): 2.1 h on 32 vCPUs (Intel Xeon).", "pydefect, finite-size charge corrections, 17 runs: 2 to 5 s each on 4 vCPUs, summing to 56 s.", "Our DFT code, r²SCAN+rVV10 single point, 5 runs (120 atoms, 1 k-point): from 8.8 min (charged cell) to 27 min (spin-polarised) on 4 vCPUs (Intel Xeon), summing to 69 min.", "Our DFT code, r²SCAN+rVV10 single point with band energies, 2 runs (60 atoms, 30 k-points): 5.8 min (bands at 12 k-points) and 7.0 min (bands at 4 k-points) on 4 vCPUs (Intel Xeon).", "Its runs, timed or not, include those on the perfect crystal, and any on an element, but not those behind its hull of competing phases."]}}